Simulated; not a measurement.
{"subject": "α-Ga₂O₃ with W on 6.25% of the Ga sites (2.6×10²¹ cm⁻³)", "series": ["Dopants on 6.25% of the Ga sites of α-Ga₂O₃ (2.6×10²¹ cm⁻³)", "W on Ga in α-Ga₂O₃"], "host": {"name": "α-Ga₂O₃", "space_group": "R-3c", "conventional_vectors_ang": {"a": [4.986, 0.0, 0.0], "b": [-2.493, 4.318, 0.0], "c": [0.0, 0.0, 13.444]}, "about": "Its lattice was relaxed beforehand in our DFT code, with r²SCAN.", "conduction_edge_at": "Γ", "valence_edge_at": "0.45 of the way from Γ to X"}, "cell": {"about": "One neutral dopant in a periodic cell with the undoped lattice, so the dopants form an ordered array, all of them substitutional, with no pairs, clusters or compensating defects. It doesn't show whether so much can be dissolved, or how much of it would be active in a real sample. In particular, one neutral dopant can't form a negative DX centre by taking another's electron.", "formula": "Ga15O24W", "nearest_dopants_apart_ang": 7.3, "vectors_ang": [[0.0, -5.757, -4.481], [-4.986, -2.878, 4.481], [-4.986, 2.878, -4.481]]}, "structure": {"method": "r²SCAN in VASP 6.6.1 (our patched build), on a k-mesh of 4×4×4, shifted off Γ, with our own optimiser. PBEsol first relaxed 7 starts with no symmetry in a cell of 80 atoms: the dopant on its site, with its neighbours moved out or in, with a bond broken in either of two ways, and shaken. r²SCAN then relaxed the lowest few there, each with the symmetry that it nearly had, and the best once more with no symmetry and a bond stretched. That search was repeated in a cell of 40 atoms, where free electrons cost more, and its best form, if new, was tried too. The lowest, and up to five others that might be lower at this concentration, were then relaxed in this cell. A form with less symmetry is taken only if it's lower by about 0.03 eV. In r²SCAN, a dopant whose valence differs from the replaced atom's began with a moment, and unless one is given lost it, or was lower without it. A hybrid's own relaxation, which wasn't run, might trap a carrier that this leaves free.", "known_error": "The search can miss a lower form for a dopant with two or more spare electrons. ", "site": "Ga site, beside 6 O", "point_group": "3", "keeps_the_site's_symmetry": true, "dopant's_move_ang": 0.05, "bonds_ang": ["O 2.063", "O 2.063", "O 2.063", "O 2.112", "O 2.112", "O 2.112"], "moment_bohr_magnetons": 3.0, "the_replaced_atom's_bonds_ang": ["O 1.927", "O 1.927", "O 1.927", "O 2.071", "O 2.071", "O 2.071"], "atoms_near_the_dopant_ang": ["W 0.000 0.000 0.000", "O -1.845 0.138 -0.914", "O 0.803 -1.667 -0.914", "O 1.042 1.528 -0.914", "O -0.769 -1.373 1.408", "O 1.574 0.021 1.408", "O -0.805 1.352 1.408", "Ga 0.000 0.000 2.835", "Ga -0.004 -2.926 0.535", "Ga 2.536 1.459 0.535", "Ga -2.532 1.467 0.535", "O -1.517 -2.873 -0.858", "O 3.247 0.123 -0.858", "O -1.730 2.750 -0.858", "Ga -2.513 -1.459 -1.711", "Ga 2.520 -1.447 -1.711", "Ga -0.007 2.906 -1.711", "O 1.734 -0.138 -3.107", "O -0.748 1.571 -3.107", "O -0.986 -1.433 -3.107", "Ga -2.514 -1.434 2.191", "Ga 2.499 -1.460 2.191", "Ga 0.015 2.894 2.191"]}, "lattice_strain": {"method": "r²SCAN in VASP 6.6.1 (our patched build): the doped cell's stress, less the undoped cell's and corrected for the plane waves' cutoff and the forces left on its atoms, over the host's stiffness. This is the strain that would free the cell, to first order, averaged over the dopant's orientations. It includes the free carriers' own effect. The bands below are at the undoped lattice, and the gap's further change is the undoped host's under this strain, in r²SCAN.", "known_error": "Against measured lattices, for 17 dopants in Si, Ge, diamond, GaAs, GaSb and two oxides, the median error in the strain over the dopants' density was 0.25 Å³, or 9%, with every sign right, which passed our check. In those oxides, Nb's in SrTiO₃ was 1% too large, and Sn's in In₂O₃ 37% too small. It has no layered host.", "mean_linear_strain_percent": 0.602, "by_axis_percent": {"across c": 0.687, "along c": 0.432}, "linear_strain_over_the_dopants'_density_ang3": 2.32, "gap's_further_change_eV": -0.206}, "bands": {"method": "Each method is a self-consistent run in VASP 6.6.1 (our patched build) on the structure above, with a Gaussian smearing of 0.08 eV and no spin–orbit coupling. Our own script unfolds its orbitals by projecting them on the host's Bloch states. A doped cell's band edge is where most of the weight of the host's edge state has gone, so the dopant's own states may lie in the gap beyond it. Where the dopant splits degenerate states, an edge or valley is the mean of those that fold onto one k-point of the cell. Changes are from the same cell with no dopant, and an edge's own shift is against the mean potential at the cores of the host's atoms beyond the dopant's neighbours. A share on an atom is that of the weight within all the atoms' spheres. Carriers count as free where over half of their orbital (or 35%, if that gives a whole number of them) lies on the host's few states nearest the edge, or nearly all on its nearest dozen, and the edge itself holds some. Two filled orbitals that share one such state evenly count as one. The plane waves reach 430 eV, with the PAW files Ga_d_GW, O_GW and W_sv. The array folds host states near the conduction edge onto each other, and the dopant's self-consistent potential mixes them. The scattering potential is the root-mean-square matrix element between those that first become nearly level, about 1.91 eV from the edge and 0.86 Å⁻¹ apart, times the cell's volume. Where a second band is nearly level at the same wavevector, the mean includes the element with it too, which may be zero by symmetry. In the Born approximation the rate of scattering between them goes as its square. It isn't a mobility, and says nothing of scattering between other states. It's left out where the dopant mixes them strongly with further levels. Levels are from the doped cell's valence edge, and their ranges are over the k-points that were run. The dopant's own are the states with over a quarter of their weight on it, within the energies that were looked at. For these levels, an edge that isn't well defined is taken as the undoped cell's, aligned by the potential at the cores, or, in a cell with no free carriers or partly filled band, as its lowest empty level, if that is higher.", "known_error": "Which of a dopant's carriers are bound, and its own levels, weren't checked against measurements, and one dopant in a cell can't be a mixture of charge states. Mo on 6.25% of In₂O₃'s In sites has no free electrons here in HSE06, though measured Mo-doped films have 2 to 5×10²⁰ cm⁻³. In our tests on F in ZnO and Al in Si, a cutoff of 620 eV with finer grids moved the meta-GGAs' change of gap, Fermi level and mass by at most 1%. For Al in 54 atoms of Si, a finer k-mesh moved HSE06's by 3%, 1% and under 1%. The array's shape matters. For 147 dopants in two shapes of cell, scaled to one concentration, r²SCAN's change of gap differed by a median of 0.012 eV (28% of it), and for one in ten by over 0.04 eV, or more than its own size. ", "HSE06, a screened hybrid": {"k_mesh": "3×3×3, through Γ", "spin": "It was started with a moment, and the array's moments are all parallel. An edge's level is the two spins' mean.", "outcome": "It gives no free carriers.", "moment_bohr_magnetons": {"cell": 3.0, "in_the_dopant's_sphere": 2.32, "in_its_neighbours'": 0.1}, "undoped_gap_eV": 4.616, "gap_change_eV": 0.261, "conduction_edge": {"shift_eV": 0.171, "weight_kept_percent": 95, "on_the_dopant_percent": 1.4, "minority_spin_over_majority_eV": 0.065}, "valence_edge": {"shift_eV": -0.09, "weight_kept_percent": 94, "on_the_dopant_percent": 0.2, "minority_spin_over_majority_eV": 0.031}, "gap_between_the_cell's_filled_and_empty_bands_at_the_k_points_run_eV": 0.994, "conduction_band_at_the_level_that_one_electron_for_each_dopant_would_reach": {"slope_over_the_undoped_band's": 0.98, "with_only_the_seven_nearest_put_down_to_the_array": 0.96, "with_the_array's_own_slowing": 0.94, "weight_kept_percent": 93, "on_the_dopant_percent": 2.8, "mostly_in_its_shell": "d", "on_the_replaced_atom_when_undoped_percent": 3.2}, "scattering_potential_for_electrons_eV_ang3": 11.0, "impurity_bands_in_the_gap": [{"spin": "majority", "mean_eV": 3.72, "range_eV": [3.65, 3.85], "filled_percent": 100, "on_the_dopant_percent": 78, "on_its_neighbours_percent": 13, "can_hold_electrons": 3}], "dopant's_own_levels": [{"shell": "d", "lies": "in the gap", "spin": "majority", "mean_eV": 3.73, "range_eV": [3.65, 3.85], "filled_percent": 100, "on_the_dopant_percent": 78}, {"shell": "d", "lies": "in the conduction band", "spin": "minority", "mean_eV": 7.48, "range_eV": [7.3, 7.73], "filled_percent": 0, "on_the_dopant_percent": 67}], "energies_looked_at_eV": [-1.1, 8.4], "notes": ["The cell's own gap is narrower than that between these edges, since other states lie between them."]}, "r²SCAN, a meta-GGA": {"k_mesh": "6×6×6, shifted off Γ", "spin": "It was started with a moment, and the array's moments are all parallel. An edge's level is the two spins' mean.", "outcome": "It gives no free carriers.", "moment_bohr_magnetons": {"cell": 3.0, "in_the_dopant's_sphere": 2.27, "in_its_neighbours'": 0.14}, "undoped_gap_eV": 3.513, "conduction_edge": {"note": "It isn't well defined, since the dopant spreads its weight over levels that lie well apart.", "split_in_the_majority_spin_between": [{"shift_eV": 0.086, "weight_percent": 49}, {"shift_eV": 0.174, "weight_percent": 47}]}, "valence_edge": {"shift_eV": -0.086, "weight_kept_percent": 94, "on_the_dopant_percent": 0.3, "minority_spin_over_majority_eV": 0.026}, "gap_between_the_cell's_filled_and_empty_bands_at_the_k_points_run_eV": 0.046, "conduction_band_at_the_level_that_one_electron_for_each_dopant_would_reach": {"slope_over_the_undoped_band's": 0.97, "with_only_the_seven_nearest_put_down_to_the_array": 0.96, "with_the_array's_own_slowing": 0.94, "weight_kept_percent": 92, "on_the_dopant_percent": 3.4, "mostly_in_its_shell": "d", "on_the_replaced_atom_when_undoped_percent": 3.2}, "impurity_bands_in_the_gap": [{"spin": "majority", "mean_eV": 3.61, "range_eV": [3.54, 3.73], "filled_percent": 100, "on_the_dopant_percent": 78, "on_its_neighbours_percent": 12, "can_hold_electrons": 3}], "dopant's_own_levels": [{"shell": "d", "lies": "in the gap", "spin": "majority", "mean_eV": 3.61, "range_eV": [3.54, 3.73], "filled_percent": 100, "on_the_dopant_percent": 78}, {"shell": "d", "lies": "in the conduction band", "spin": "minority", "mean_eV": 6.23, "range_eV": [5.93, 6.55], "filled_percent": 0, "on_the_dopant_percent": 67}], "energies_looked_at_eV": [-1.1, 7.3]}, "TASK, a meta-GGA made for band gaps": {"k_mesh": "6×6×6, shifted off Γ", "spin": "It was started with a moment, and the array's moments are all parallel. An edge's level is the two spins' mean.", "outcome": "It gives no free carriers.", "moment_bohr_magnetons": {"cell": 3.0, "in_the_dopant's_sphere": 2.4, "in_its_neighbours'": 0.02}, "undoped_gap_eV": 4.581, "gap_change_eV": 0.242, "conduction_edge": {"shift_eV": 0.154, "weight_kept_percent": 95, "on_the_dopant_percent": 1.4, "minority_spin_over_majority_eV": 0.116}, "valence_edge": {"shift_eV": -0.088, "weight_kept_percent": 94, "on_the_dopant_percent": 0.3, "minority_spin_over_majority_eV": 0.019}, "gap_between_the_cell's_filled_and_empty_bands_at_the_k_points_run_eV": 0.873, "conduction_band_at_the_level_that_one_electron_for_each_dopant_would_reach": {"slope_over_the_undoped_band's": 0.97, "with_only_the_seven_nearest_put_down_to_the_array": 0.96, "with_the_array's_own_slowing": 0.94, "weight_kept_percent": 92, "on_the_dopant_percent": 3.3, "mostly_in_its_shell": "d", "on_the_replaced_atom_when_undoped_percent": 3.3}, "scattering_potential_for_electrons_eV_ang3": 15.0, "impurity_bands_in_the_gap": [{"spin": "majority", "mean_eV": 3.79, "range_eV": [3.73, 3.89], "filled_percent": 100, "on_the_dopant_percent": 78, "on_its_neighbours_percent": 13, "can_hold_electrons": 3}], "dopant's_own_levels": [{"shell": "d", "lies": "in the gap", "spin": "majority", "mean_eV": 3.79, "range_eV": [3.73, 3.89], "filled_percent": 100, "on_the_dopant_percent": 78}, {"shell": "d", "lies": "in the conduction band", "spin": "minority", "mean_eV": 7.24, "range_eV": [6.93, 7.56], "filled_percent": 0, "on_the_dopant_percent": 68}], "energies_looked_at_eV": [-1.1, 8.3], "notes": ["The cell's own gap is narrower than that between these edges, since other states lie between them."]}, "LAK, a meta-GGA made for gaps and bonding": {"k_mesh": "6×6×6, shifted off Γ", "spin": "It was started with a moment, and the array's moments are all parallel. An edge's level is the two spins' mean.", "outcome": "It gives no free carriers.", "moment_bohr_magnetons": {"cell": 3.0, "in_the_dopant's_sphere": 2.31, "in_its_neighbours'": 0.14}, "undoped_gap_eV": 3.833, "gap_change_eV": 0.257, "conduction_edge": {"shift_eV": 0.173, "weight_kept_percent": 94, "on_the_dopant_percent": 2.4, "minority_spin_over_majority_eV": 0.079}, "valence_edge": {"shift_eV": -0.084, "weight_kept_percent": 94, "on_the_dopant_percent": 0.3, "minority_spin_over_majority_eV": 0.025}, "gap_between_the_cell's_filled_and_empty_bands_at_the_k_points_run_eV": 0.351, "conduction_band_at_the_level_that_one_electron_for_each_dopant_would_reach": {"slope_over_the_undoped_band's": 0.98, "with_only_the_seven_nearest_put_down_to_the_array": 0.97, "with_the_array's_own_slowing": 0.95, "weight_kept_percent": 93, "on_the_dopant_percent": 2.6, "mostly_in_its_shell": "d", "on_the_replaced_atom_when_undoped_percent": 3.3}, "scattering_potential_for_electrons_eV_ang3": 12.0, "impurity_bands_in_the_gap": [{"spin": "majority", "mean_eV": 3.58, "range_eV": [3.51, 3.7], "filled_percent": 100, "on_the_dopant_percent": 78, "on_its_neighbours_percent": 13, "can_hold_electrons": 3}], "dopant's_own_levels": [{"shell": "d", "lies": "in the gap", "spin": "majority", "mean_eV": 3.58, "range_eV": [3.51, 3.7], "filled_percent": 100, "on_the_dopant_percent": 78}, {"shell": "d", "lies": "in the conduction band", "spin": "minority", "mean_eV": 6.76, "range_eV": [6.43, 7.07], "filled_percent": 0, "on_the_dopant_percent": 65}], "energies_looked_at_eV": [-1.1, 7.6], "notes": ["The cell's own gap is narrower than that between these edges, since other states lie between them."]}, "agreement": "The methods agree on the number of free carriers. At the undoped lattice the gap widens in HSE06, TASK and LAK."}, "run_times": ["PBEsol relaxation of a doped cell in VASP, 7 runs (80 atoms): 338 to 1,974 s each on 16 vCPUs (AMD EPYC, Intel Xeon).", "r²SCAN relaxation of a doped cell in VASP, 8 runs (40 to 80 atoms): 983 to 8,316 s each on 32 vCPUs (AMD EPYC, Intel Xeon).", "PBEsol relaxation of a doped cell in VASP, 7 runs (40 atoms): 111 to 797 s each on 8 vCPUs (AMD EPYC, Intel Xeon).", "r²SCAN stress of the doped cell in VASP (40 atoms): 1,258 s on 32 vCPUs (Intel Xeon).", "r²SCAN stress of the undoped cell in VASP (40 atoms): 767 s on 16 vCPUs (AMD EPYC).", "r²SCAN bands of the doped cell in VASP (40 atoms): 1,177 s on 32 vCPUs (AMD EPYC).", "r²SCAN bands of the undoped cell in VASP (40 atoms): 551 s on 16 vCPUs (Intel Xeon).", "TASK bands of the doped cell in VASP (40 atoms): 1,097 s on 32 vCPUs (Intel Xeon).", "TASK bands of the undoped cell in VASP (40 atoms): 724 s on 16 vCPUs (AMD EPYC).", "LAK bands of the doped cell in VASP (40 atoms): 1,176 s on 32 vCPUs (AMD EPYC).", "LAK bands of the undoped cell in VASP (40 atoms): 763 s on 16 vCPUs (AMD EPYC).", "HSE06 bands of the doped cell in VASP (40 atoms): 10,432 s on 32 vCPUs (AMD EPYC).", "HSE06 bands of the undoped cell in VASP (40 atoms): 5,121 s on 32 vCPUs (AMD EPYC)."]}